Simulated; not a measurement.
{"formula": "BiNbO4", "space_group": "C2/c", "property": "surface energy and band edges", "of": {"face": "(1 1 1)", "termination": "O, with O at 0.20 Å and BiO2 at 1.30 Å beneath it as cut"}, "method": {"name": "r²SCAN on a slab, with HSE06 for the band edges that are marked so", "program": "dft", "known_error": "In our tests on ten faces, ionisation energies were on average 0.4 eV off in HSE06 and 0.8 in r²SCAN, and up to 1.1 and 1.7 too low (MgO), and seven faces' affinities 0.3 and 0.4 eV off on average, and up to 0.9 and 1.2; the surface energy is untested."}, "notes": ["The cut breaks 4.1 Bi–O (2.13 Å) and 4.1 Nb–O (2.00 Å) bonds per nm², for the two new faces together.", "The slab is bare and stoichiometric. A learned potential (PET-OMat) chose its cut and starting positions, from which r²SCAN relaxed it, with its middle held. A reconstruction may have been missed."], "caution": "Some of these results are doubtful; see the notes after them.", "structure": {"cell": {"a": 12.155, "b": 4.968, "c": 5.635, "beta": 100.46}, "sites": [["Bi", "4e", 0, 0.2198, 0.25], ["Nb", "4c", 0.25, 0.25, 0], ["O", "8f", 0.0967, 0.0898, 0.9519], ["O", "8f", 0.1979, 0.5178, 0.7391]], "relaxed_in": "r²SCAN", "starting_structure": "a calculated one from the Open Quantum Materials Database", "slab": {"atoms": 60, "thickness_A": 17.1, "surface_cell": {"a": 6.57, "b": 7.51, "gamma": 97.1}}}, "values": {"surface_energy_J_per_m2": 0.57, "ionisation_energy_eV": 7.47, "electron_affinity_eV": 4.94, "ionisation_energy_hse06_eV": 8.07, "electron_affinity_hse06_eV": 4.73, "gap_at_face_eV": 2.53, "tensile_surface_stress_averaged_over_directions_N_per_m": 0.4, "outer_atoms_move_out_from_slab_middle_A": {"O": 0.14}}, "ground_state": {"method": "r²SCAN", "program": "dft", "energy_above_hull_meV_per_atom": 21, "magnetic_order": "none"}, "notes_on_the_results": {"notes": ["The surface energy isn't converged with thickness: a thinner slab gives 0.67 J/m².", "Relaxed in a learned potential, the crystal itself gains a little by distorting, which may have lowered this surface energy by up to 0.05 J/m².", "The surface stress isn't converged with thickness: a thinner slab gives 0.6 N/m.", "The values leave out spin–orbit coupling, which takes the crystal's gap from 2.53 to 2.51 eV, and can move both band edges.", "The remaining notes are on the crystal's structure and ground state.", "The crystal's relaxation moved far from the starting structure.", "The crystal lies 21 meV per atom above another structure of this formula, a measured one (COD 1532718) in space group Pnna.", "Without spin–orbit coupling, a wide gap in r²SCAN of an oxide of Bi is typically within about 10% of the measured edge of absorption."]}, "run_times": {"this_property": ["The learned potential PET-OMat, first guess at the structure, which DFT may not use (12 atoms): 11 s on 4 vCPUs (Intel Xeon).", "The learned potential PET-OMat, screening and relaxations of candidate slabs, 4 runs (at most 128 atoms): from 91 s (1 face) to 7.0 min (15 faces) on 16 vCPUs, summing to 13 min.", "r²SCAN relaxation in a fixed cell, 6 runs (cell with vacuum): from 20 s (24 atoms, 12 k-points, 8 steps) to 91 s (60 atoms, 9 k-points, 12 steps) on 16 vCPUs (Intel Xeon), summing to 4.3 min.", "r²SCAN single point, 9 runs: from 16 s (24 atoms, 20 k-points, cell with vacuum) to 6.2 min (60 atoms, 90 k-points, cell with vacuum) on 16 vCPUs (Intel Xeon), summing to 11 min.", "r²SCAN single point, 7 runs: from 15 s to 36 s (both of those: 12 atoms, 96 k-points) on 4 vCPUs (Intel Xeon), summing to 2.9 min.", "r²SCAN single point with band energies, 3 runs (cell with vacuum): from 38 s (36 atoms, 20 k-points, bands at 38 k-points) to 89 s (60 atoms, 12 k-points, bands at 20 k-points) on 16 vCPUs (Intel Xeon), summing to 3.0 min.", "r²SCAN single point with band energies, 2 runs (12 atoms, bands at 1 k-point): 8 s (60 k-points) and 19 s (48 k-points) on 4 vCPUs (Intel Xeon).", "HSE06 single point with band energies (12 atoms, 60 k-points, bands at 4 k-points): 25 s on 16 vCPUs (Intel Xeon).", "HSE06 single point, 3 runs (cell with vacuum): from 37 s (24 atoms, 9 k-points) to 70 s (36 atoms, 4 k-points) on 16 vCPUs (Intel Xeon), summing to 2.8 min.", "Together these used 9.4 vCPU-hours.", "These runs were for 4 cuts of its faces together."]}}